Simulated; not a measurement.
{"formula": "BeAlSiO4(OH)", "space_group": "P2_1/c", "property": "the electronic and static permittivities, Born charges and optical vibrations at Γ", "method": {"name": "the dielectric response, starting from the crystal as relaxed in LDA", "program": "our DFT code", "run_in": "LDA", "as_run": ["Our DFT code calculated the response to a field and the vibrations at Γ by perturbation theory in LDA, for the relaxed crystal."], "by_quantity": ["birefringence: LDA, of the electrons alone, at long wavelengths; in size", "refractive index: LDA, of the electrons alone, at long wavelengths"], "in_general": "Perturbation theory gives the electronic permittivity and, except in most magnets, the Born charges. Where it can't take the ground state's functional, another stands in. Harmonic vibrations give the ions' part. Against measurements, r²SCAN's electronic permittivity was typically 5% off (HSE06's 2%), at worst 31% high or 66% low, and the top frequency 3%. Across 120 crystals, r²SCAN's static permittivity was typically 4% off below 20, and 21% above. Our DFT code gives the electrons' response and force constants. A repeat uses VASP. Our own scripts take slopes where runs give only forces or Berry phases, impose symmetry and sum rules, find the modes, and apply Gonze and Lee's formulas."}, "notes": ["Our DFT code calculated the response to a field and the vibrations at Γ by perturbation theory in LDA, for the relaxed crystal."], "structure": {"cell": {"a": 4.584, "b": 14.193, "c": 4.743, "beta": 100.15}, "sites": [["Be", "4e", 0.0437, 0.1991, 0.3275], ["Al", "4e", 0.4587, 0.5554, 0.2477], ["H", "4e", 0.5214, 0.2056, 0.4823], ["Si", "4e", 0.0364, 0.6002, 0.6766], ["O", "4e", 0.0319, 0.7008, 0.8453], ["O", "4e", 0.1506, 0.6227, 0.376], ["O", "4e", 0.2627, 0.5312, 0.8816], ["O", "4e", 0.2918, 0.0536, 0.8985], ["O", "4e", 0.3807, 0.1691, 0.3443]], "relaxed_in": "LDA", "starting_structure": "a measured one from the Crystallography Open Database"}, "values": {"electronic_permittivity": 2.91, "static_permittivity": 6.7, "refractive_index": 1.707, "birefringence": 0.023, "lowest_optical_vibration_at_Γ_in_cm⁻¹": 88, "highest_vibration_at_Γ_without_the_longitudinal_shift_in_cm⁻¹": 3534, "highest_vibration_at_Γ_with_the_longitudinal_shift_in_cm⁻¹": 3534}, "notes_on_the_results": {"notes": ["Electronic permittivity ε∞, with the ions held: 2.89 along b, and from 2.89 to 2.96 in the plane of a and c, with a mean of 2.91. Well below the gap and above the vibrations, the mean gives a refractive index of 1.707, and the birefringence is 0.023.", "Born charges in e, as means over directions, with their range over an element's sites: Be +1.86, Al +3.03, H +0.55, Si +3.21, O −1.83 to −1.46.", "Static permittivity, with the ions free and the cell held: 6.70 along b, and from 6.16 to 7.37 in the plane of a and c, with a mean of 6.74. Of the 3.83 that the ions add to the mean, 0.44 comes from the vibration at 394 cm⁻¹ (kinetic energy 57% O, 27% Al and 12% Si). The lowest vibration that adds 0.1 or more is at 302 cm⁻¹ (71% O and 14% Al), and adds 0.10. The polar vibrations' mean frequency, weighted by what each adds and taken over inverse squares, is 506 cm⁻¹. That leaves out those under 302 cm⁻¹, which together add only 0.09.", "Optical vibrations at Γ, without the longitudinal shift, run from 88 to 3534 cm⁻¹, and number 105. The lowest one's kinetic energy is 55% O, 21% Al and 20% Si, and the highest one's 94% H. With the field that a long polar wave brings, the highest frequency in any direction is 3534 cm⁻¹."]}, "run_times": {"this_calculation": ["Our DFT code, LDA DFPT Γ-point phonons, permittivity and Born charges with their ground state (36 atoms, 30 k-points, further k-points of its own for the field's response): 32 s on 16 vCPUs (AMD EPYC)."]}}